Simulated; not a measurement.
{"material": "amorphous SiO₂/largely crystalline HfO₂ with an oxide layer of 75% Ti and 25% Y", "family": "dipole layers between amorphous silica and largely crystalline hafnia", "design": {"dopant": "Ti", "codopant": "Y", "share": 25}, "added_cations_1e14_per_cm2": {"Ti": 5.44, "Y": 1.81}, "method": "Learned potentials made this structure. NEP89 quenched the two films, and PET-MAD relaxed them, and then, with every mass set to 25 u, melted the middle of the stack at 5000 K, held it at 3200 K for 4.5 ps, cooled it to 1400 K in 9 ps and then to 100 K, and relaxed it. r²SCAN at 500 eV (PAW, Γ point, dipole correction) then relaxed it for up to 12 steps, towards 0.12 eV/Å. Atoms tagged 0 stayed where the potentials put them, and those tagged 2 moved as one body. The undoped stacks' and crystalline oxides' values were calculated beforehand in the DFT code, with the same PAW files. A threshold shift is the vacuum step of a blank, which is the same stack with a layer of HfO₂, less this stack's.", "check_against_measurements": "This method missed its check: for six elements, differences between mean shifts were 0.32 V off, where 0.25 was allowed and predicting no change gives 0.44. That supports a large change's direction, and not its size. The other quantities are unchecked. Measured with Ti alone, in other stacks: about +0.25 V for 1 nm of its oxide (Maeng et al., Applied Physics Letters 96, 082905, 2010). Measured with Y alone, in other stacks: −0.14 V for 0.1 nm of its oxide, and −0.22 V for 0.7 nm (Zheng et al., IEEE Transactions on Electron Devices, 2022).", "limits": "There is no silicon channel, gate metal or fixed charge, and the layer was put at the interface by hand. The potentials have no explicit long-range electrostatics. PET-MAD's energies favour large dipoles more than r²SCAN's do, so it probably exaggerates differences between layers. The slab's free faces can set its gap. The melt's height is fixed by an assumed volume for each oxide, which the added thickness mostly repeats.", "note": "This is one small glass. Its step scatters from glass to glass by 0.6 to 1.2 V, depending on the layer, so only the mean of many is a prediction. A state's shares are as the DFT code divides it among the atoms, and another division would give other shares.", "zero_of_the_shifts": "The blank only adds HfO₂ to HfO₂, which should shift nothing, yet its vacuum step lies 0.26 ± 0.05 V from that of the stack with no layer, for an unknown cause. So the zero of these shifts is unsure by about that much, and those from the blank were mostly more negative than the measured ones. This layer's mean shift is negative from the blank and positive from the stack with no layer, so the calculation doesn't show which way it moves a threshold.", "threshold_shift_of_all_cells_V": {"mean": -0.105, "standard_error": 0.063, "cells": 127, "mean_from_the_stack_with_no_layer": 0.158}, "r2SCAN": {"vacuum_step_hafnia_less_silica_eV": -1.582, "slab_gap_eV": 3.159, "highest_filled_state_shares": {"O": 0.94, "Si": 0.0, "Hf": 0.05, "Y": 0.0, "Ti": 0.0}, "lowest_empty_state_shares": {"O": 0.2, "Si": 0.0, "Hf": 0.03, "Y": 0.0, "Ti": 0.77}, "threshold_shift_V": -0.093, "largest_force_left_eV_per_angstrom": 0.09, "dopants": {"Ti": {"effective_coordination_number": 4.25, "oxygen_bond_angstrom": 1.862, "share_of_its_oxygens_on_Si": 0.14, "share_of_its_oxygens_on_Hf": 0.71}, "Y": {"effective_coordination_number": 5.53, "oxygen_bond_angstrom": 2.315, "share_of_its_oxygens_on_Si": 0.08, "share_of_its_oxygens_on_Hf": 0.92}}, "Si_O_Si_bridges": 44, "oxygens_on_one_Si": 8, "O_O_bonds": 0}, "structure_from_the_learned_potentials": {"cell_angstrom": [10.5, 10.5, 29.0], "elements": "O O O Si O O O Si Si Si O O O O Si O O O O O O O O O O Si Si O O O Si Si O Si O O Si O O O Si Si Si O Si O O Si O O O O O O O O Si O Si O O Si Si O Si O Si Si O Si O O O Hf O O Hf O O Hf O O O Hf O O Hf Hf Hf O O Hf Hf O O O Hf Hf O O O O O O O Hf O Hf Hf Hf O O O O O O O Hf O O Hf O O Hf O Hf O O O Hf Hf O Hf O O O O O O O O Hf Hf O O O Y Y O Ti O Ti O O Ti O Ti O O O O Ti O O O O Ti", "tags": "10011101101011011000001010011010111000100000101001110010001011000011011122122111111212222111221121222212211112121222111122112111111121211222212111111111111111111111111", "positions_angstrom": [[6.991, 9.365, 12.296], [8.244, 7.063, 5.192], [1.873, 1.411, 7.011], [1.376, 3.605, 11.243], [0.588, 4.876, 11.983], [2.502, 6.169, 10.109], [1.326, 9.439, 7.28], [6.656, 5.626, 10.69], [9.724, 2.683, 9.597], [7.905, 9.722, 8.487], [3.885, 0.567, 16.0], [9.821, 8.393, 6.47], [7.243, 6.54, 11.861], [2.44, 3.109, 12.37], [4.308, 3.884, 6.4], [2.154, 10.042, 12.295], [4.467, 3.508, 10.831], [9.495, 9.501, 8.817], [7.973, 9.884, 5.276], [5.726, 4.216, 5.677], [7.394, 2.097, 5.544], [3.8, 10.243, 7.505], [8.375, 2.739, 12.711], [7.485, 3.846, 7.593], [7.412, 5.922, 9.299], [7.238, 3.66, 5.98], [0.405, 1.994, 6.76], [0.264, 2.5, 10.835], [6.913, 4.058, 11.065], [1.698, 5.361, 7.747], [3.734, 6.454, 11.115], [2.68, 9.256, 8.128], [2.179, 3.737, 9.814], [3.19, 9.5, 11.172], [8.361, 2.016, 10.126], [7.784, 0.582, 7.606], [1.443, 4.853, 6.216], [3.001, 4.612, 5.706], [4.767, 3.474, 13.696], [8.394, 4.509, 5.202], [8.338, 4.94, 8.451], [3.43, 1.327, 7.4], [1.965, 6.646, 8.686], [0.536, 7.417, 8.743], [6.268, 10.295, 11.196], [4.382, 4.26, 8.004], [9.431, 4.268, 9.434], [0.031, 8.687, 7.873], [7.431, 8.528, 7.448], [2.482, 9.633, 9.705], [3.679, 5.458, 12.398], [3.506, 7.962, 11.52], [0.649, 3.451, 6.123], [0.347, 5.81, 5.413], [6.94, 9.857, 9.765], [4.195, 2.248, 6.313], [9.213, 5.822, 5.728], [9.158, 5.789, 7.355], [3.919, 3.819, 12.373], [9.852, 1.128, 5.88], [4.647, 8.331, 13.768], [7.477, 2.571, 11.375], [8.248, 0.815, 6.052], [3.086, 7.684, 8.067], [8.273, 8.459, 6.033], [10.147, 2.132, 8.156], [0.063, 5.125, 13.515], [3.74, 3.438, 9.364], [3.798, 1.894, 8.873], [9.356, 2.282, 13.886], [9.187, 5.973, 13.736], [5.141, 6.125, 10.396], [9.228, 1.051, 21.532], [5.305, 9.887, 22.233], [0.745, 9.016, 14.769], [4.031, 2.745, 23.431], [5.504, 6.208, 21.921], [1.053, 10.119, 19.896], [9.614, 7.903, 21.147], [1.558, 1.245, 18.67], [5.79, 9.491, 20.212], [0.467, 0.002, 17.405], [5.729, 2.352, 19.564], [2.924, 7.77, 23.177], [6.856, 7.834, 18.247], [1.136, 4.421, 21.738], [5.398, 2.674, 21.89], [7.858, 1.008, 23.069], [0.467, 6.417, 21.72], [9.751, 4.464, 17.088], [5.245, 5.952, 19.865], [4.532, 1.265, 17.748], [2.684, 4.424, 23.04], [3.485, 9.725, 23.626], [8.948, 3.72, 21.189], [7.256, 7.134, 20.77], [0.066, 2.619, 21.998], [0.09, 8.699, 16.64], [6.104, 8.156, 22.722], [6.953, 5.995, 23.418], [3.89, 4.328, 21.395], [6.419, 4.393, 21.514], [6.333, 0.12, 17.81], [8.818, 9.529, 23.031], [1.23, 8.365, 22.268], [8.781, 7.511, 19.237], [8.549, 1.917, 18.567], [8.113, 7.875, 12.94], [9.42, 1.327, 16.862], [8.079, 7.629, 22.592], [4.357, 5.19, 17.655], [9.227, 2.678, 23.55], [8.607, 9.621, 19.641], [1.553, 2.754, 23.603], [1.655, 6.179, 23.482], [1.208, 0.762, 22.062], [0.685, 2.338, 17.022], [5.734, 4.234, 18.75], [3.738, 6.082, 15.34], [3.115, 2.597, 18.597], [10.316, 9.858, 21.469], [3.958, 7.798, 21.519], [1.881, 6.677, 20.166], [7.155, 8.958, 16.5], [6.242, 0.065, 23.808], [1.113, 4.171, 16.125], [8.875, 7.468, 16.914], [0.599, 2.822, 19.77], [3.939, 7.731, 18.552], [2.068, 8.485, 19.136], [9.284, 3.987, 19.087], [1.846, 5.4, 17.549], [7.99, 4.321, 22.916], [6.16, 5.324, 15.309], [6.521, 0.946, 21.504], [7.54, 4.799, 18.368], [1.038, 5.628, 14.699], [6.752, 2.76, 23.399], [9.383, 6.054, 22.928], [3.908, 0.948, 21.555], [4.109, 6.036, 23.44], [7.232, 0.523, 19.555], [2.784, 1.144, 23.201], [8.589, 2.206, 15.306], [6.328, 10.224, 15.095], [2.946, 3.511, 15.716], [2.368, 4.531, 19.625], [8.255, 5.598, 15.851], [8.849, 9.972, 16.266], [0.542, 9.837, 13.216], [10.221, 0.958, 13.611], [3.24, 6.562, 17.05], [3.16, 10.469, 18.57], [2.044, 8.069, 17.068], [4.682, 9.76, 15.019], [0.137, 8.066, 18.624], [5.27, 7.02, 14.799], [6.426, 1.377, 11.575], [4.647, 10.196, 11.156], [5.438, 3.01, 16.91], [7.255, 7.65, 14.814], [5.509, 7.795, 19.465], [9.822, 5.761, 19.781], [10.37, 3.574, 14.175], [9.829, 8.742, 12.465], [5.075, 8.25, 16.211], [4.629, 4.041, 15.537]]}, "structure_after_r2SCAN": {"cell_angstrom": [10.5, 10.5, 29.0], "elements": "O O O Si O O O Si Si Si O O O O Si O O O O O O O O O O Si Si O O O Si Si O Si O O Si O O O Si Si Si O Si O O Si O O O O O O O O Si O Si O O Si Si O Si O Si Si O Si O O O Hf O O Hf O O Hf O O O Hf O O Hf Hf Hf O O Hf Hf O O O Hf Hf O O O O O O O Hf O Hf Hf Hf O O O O O O O Hf O O Hf O O Hf O Hf O O O Hf Hf O Hf O O O O O O O O Hf Hf O O O Y Y O Ti O Ti O O Ti O Ti O O O O Ti O O O O Ti", "tags": "10011101101011011000001010011010111000100000101001110010001011000011011122122111111212222111221121222212211112121222111122112111111121211222212111111111111111111111111", "positions_angstrom": [[7.146, 9.39, 12.24], [8.244, 7.063, 5.192], [1.873, 1.411, 7.011], [1.433, 3.564, 11.188], [0.689, 4.877, 11.863], [2.525, 6.152, 10.088], [1.326, 9.439, 7.28], [6.662, 5.64, 10.683], [9.731, 2.684, 9.594], [7.905, 9.722, 8.487], [4.175, 0.556, 15.79], [9.821, 8.393, 6.47], [7.274, 6.534, 11.861], [2.505, 3.076, 12.319], [4.308, 3.884, 6.4], [2.237, 10.156, 12.25], [4.508, 3.537, 10.774], [9.495, 9.501, 8.817], [7.973, 9.884, 5.276], [5.726, 4.216, 5.677], [7.394, 2.097, 5.544], [3.8, 10.243, 7.505], [8.4, 2.763, 12.676], [7.485, 3.846, 7.593], [7.41, 5.931, 9.288], [7.238, 3.66, 5.98], [0.405, 1.994, 6.76], [0.294, 2.477, 10.811], [6.92, 4.068, 11.041], [1.698, 5.361, 7.747], [3.727, 6.469, 11.118], [2.68, 9.256, 8.128], [2.202, 3.718, 9.761], [3.231, 9.508, 11.156], [8.369, 2.015, 10.12], [7.784, 0.582, 7.606], [1.443, 4.853, 6.216], [3.001, 4.612, 5.706], [4.922, 3.5, 13.565], [8.394, 4.509, 5.202], [8.338, 4.94, 8.451], [3.43, 1.327, 7.4], [1.965, 6.646, 8.686], [0.536, 7.417, 8.743], [6.329, 10.295, 11.189], [4.382, 4.26, 8.004], [9.43, 4.268, 9.437], [0.031, 8.687, 7.873], [7.431, 8.528, 7.448], [2.515, 9.651, 9.7], [3.669, 5.442, 12.367], [3.416, 7.959, 11.55], [0.649, 3.451, 6.123], [0.347, 5.81, 5.413], [6.934, 9.862, 9.743], [4.195, 2.248, 6.313], [9.213, 5.822, 5.728], [9.158, 5.789, 7.355], [3.97, 3.822, 12.316], [9.852, 1.128, 5.88], [4.921, 8.295, 13.582], [7.48, 2.581, 11.358], [8.248, 0.815, 6.052], [3.086, 7.684, 8.067], [8.273, 8.459, 6.033], [10.147, 2.132, 8.156], [0.207, 5.131, 13.394], [3.759, 3.437, 9.334], [3.798, 1.894, 8.873], [9.428, 2.304, 13.804], [9.36, 6.007, 13.604], [5.159, 6.188, 10.424], [9.514, 0.987, 21.331], [5.59, 9.824, 22.032], [0.925, 8.959, 14.587], [4.316, 2.681, 23.229], [5.789, 6.144, 21.719], [1.328, 10.067, 19.694], [9.892, 7.846, 20.952], [1.831, 1.174, 18.458], [6.063, 9.429, 20.01], [0.74, -0.057, 17.208], [6.013, 2.292, 19.374], [3.21, 7.707, 22.975], [7.092, 7.75, 18.041], [1.422, 4.357, 21.536], [5.683, 2.611, 21.689], [8.143, 0.944, 22.867], [0.752, 6.353, 21.519], [10.025, 4.44, 16.944], [5.521, 5.892, 19.657], [4.806, 1.21, 17.552], [2.97, 4.36, 22.838], [3.77, 9.662, 23.424], [9.223, 3.648, 20.992], [7.532, 7.074, 20.57], [0.351, 2.555, 21.796], [0.338, 8.639, 16.472], [6.389, 8.092, 22.52], [7.238, 5.932, 23.216], [4.176, 4.264, 21.193], [6.704, 4.33, 21.312], [6.596, 0.067, 17.632], [9.104, 9.465, 22.829], [1.515, 8.302, 22.066], [9.05, 7.446, 19.044], [8.834, 1.852, 18.398], [8.274, 7.872, 12.818], [9.674, 1.269, 16.684], [8.365, 7.566, 22.39], [4.624, 5.118, 17.434], [9.512, 2.614, 23.348], [8.855, 9.549, 19.427], [1.839, 2.69, 23.401], [1.94, 6.116, 23.28], [1.494, 0.698, 21.86], [0.931, 2.281, 16.817], [5.993, 4.176, 18.562], [3.972, 6.074, 15.166], [3.388, 2.529, 18.408], [10.601, 9.794, 21.267], [4.243, 7.734, 21.317], [2.167, 6.605, 19.976], [7.404, 8.936, 16.35], [6.527, 0.001, 23.606], [1.346, 4.122, 15.942], [9.137, 7.417, 16.766], [0.873, 2.762, 19.571], [4.2, 7.66, 18.344], [2.335, 8.422, 18.948], [9.551, 3.928, 18.901], [2.095, 5.325, 17.38], [8.276, 4.258, 22.714], [6.394, 5.312, 15.179], [6.807, 0.883, 21.302], [7.8, 4.73, 18.178], [1.228, 5.596, 14.551], [7.037, 2.697, 23.197], [9.668, 5.99, 22.726], [4.193, 0.885, 21.353], [4.395, 5.972, 23.238], [7.512, 0.477, 19.367], [3.069, 1.08, 23.0], [8.725, 2.25, 15.257], [6.631, 10.224, 14.917], [3.186, 3.475, 15.591], [2.616, 4.444, 19.431], [8.482, 5.549, 15.732], [9.104, 9.922, 16.111], [0.623, 9.858, 13.098], [10.272, 0.959, 13.557], [3.47, 6.499, 16.878], [3.431, 10.401, 18.341], [2.288, 8.001, 16.882], [4.984, 9.775, 14.79], [0.409, 8.013, 18.457], [5.511, 7.011, 14.654], [6.434, 1.381, 11.57], [4.719, 10.124, 11.179], [5.706, 2.962, 16.742], [7.498, 7.637, 14.695], [5.764, 7.737, 19.268], [10.086, 5.698, 19.609], [10.473, 3.582, 14.04], [9.972, 8.749, 12.285], [5.321, 8.286, 16.014], [4.862, 4.036, 15.421]]}, "run_times": ["melt and quench of 2 cells with the learned potential PET-MAD, 64 runs (167 atoms): 3,027 to 7,310 s each on 4 vCPUs (AMD EPYC, Intel Xeon).", "r²SCAN relaxation, 128 runs (167 atoms): 113 to 884 s each on 16 vCPUs (AMD EPYC, Intel Xeon).", "HSE06 single point, 4 runs (167 atoms): 478 to 940 s each on 16 vCPUs (AMD EPYC, Intel Xeon)."]}